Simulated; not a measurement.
{"material": "perovskite SrTiO₃ with 1 Mg for Ti and 1 O vacancy in 8 formula units, in the lowest arrangement found, stress-free", "wanted": "its permittivity, soft modes and gap, as a capacitor's dielectric", "series": ["perovskite SrTiO₃ with 1 M for Ti and 1 O vacancy in 8 formula units, in the lowest arrangement found, stress-free: M changes", "perovskite SrTiO₃ with n times 1 Mg for Ti and 1 O vacancy, in the lowest arrangement found, stress-free: the share changes", "perovskite SrTiO₃ with 1 Mg for Ti in 8 formula units, made neutral, in the lowest arrangement found, stress-free: what makes it neutral changes", "perovskite ATiO₃ with 1 Mg for Ti and 1 O vacancy in 8 formula units, in the lowest arrangement found, stress-free: A changes", "perovskite SrMO₃ with 1 Mg for M and 1 O vacancy in 8 formula units, in the lowest arrangement found, stress-free: M changes"], "method": "Plane-wave PAW DFT in VASP 6.6.1 (a patched build, r10), at 0 K and without spin, in a neutral periodic cell, Sr₈Ti₇MgO₂₃. It has a cutoff of 600 eV, mostly the GW potentials, a correction for Pulay stress, and 8 k-points, moved a quarter of a step off Γ. The learned potential PET-MAD relaxed all 3 distinct arrangements of the added and missing atoms. It then searched for distortions from 40 shaken starts, and PBEsol relaxed its lowest minimum. Each functional relaxed the atoms and the lattice itself, and went on downhill wherever a vibration at Γ was unstable, alone or with a strain, whose stiffness was taken from the learned potential. So only distortions with this cell's period were tried. Force constants are by central differences: along all 114 directions in PBEsol, and along the soft and polar ones (22 in r²SCAN+rVV10 and 28 in the LDA) in the others, with PBEsol's between the rest. Optical permittivities and Born charges are by perturbation theory, which VASP doesn't have for meta-GGAs. So each permittivity that is labelled r²SCAN+rVV10 has that functional's structure and forces, but PBEsol's optical part and Born charges on that structure. For fields of 1 MV/cm, the atoms are relaxed at fixed strain under the field's forces on their zero-field Born charges, with the symmetry that the field leaves. Gaps are on a finer mesh through Γ. A hybrid's is for the r²SCAN+rVV10 structure, as PBEsol's gap there plus the hybrid's change from it on a coarse mesh. The dielectric-dependent hybrid is PBE0 with its share of exact exchange set to 1 over PBEsol's mean optical permittivity there.", "definitions": "Permittivities are relative and at fixed strain, for one domain with classical ions at 0 K, and have no part from moving walls, hopping defects or carriers. a, b and c are the conventional axes of the ideal perovskite structure, as this cell deforms them. Where it shears them, values along a, b and c are along the three perpendicular directions that lie nearest to them. A mean is a third of the trace. A numerical range is for every force constant being 0.1 eV/Å² stiffer or softer, and a permittivity is given as over a value where a direction that carries a dipole is too flat to resolve. The permittivity between two fields is the change in electric displacement over the change in field, each applied to the relaxed cell. An axis's soft mode is the lowest transverse vibration that gives at least a tenth of the ions' permittivity along it, or else the one that gives most. Where several give about a tenth, a slight change in the forces can change which that is. A negative frequency is an imaginary one. A polar distortion is one that allows a polarisation which the ions on their ideal sites wouldn't, and may be only a dopant's off-centring. Shifts are from the nearest ideal sites, less the anions' mean shift. Their polarisation has no part from the electrons, and includes that of the atoms that move around a dopant or vacancy, which isn't ferroelectricity. Space groups hold within 0.012 Å, and coordinations are Hoppe's effective ones. A cell's framework is the bonds of the cations on Ti's sites, up to 1.3 times each one's mean length. The cell counts as its phase while it keeps most of the ideal framework's bonds, gains few others, and keeps roughly its shape, so it may be tilted, distorted, or rebuilt around a dopant.", "known_errors": ["Against measurements, where the first method is judged by marks that were set beforehand. In these checks alone, a cell with any polar distortion counts as having a 1/ε of 0, since none of the measured crystals is ferroelectric.", "1/ε of titanates and KTaO₃ at room temperature, in r²SCAN+rVV10, PBEsol and the LDA: 5 values are off by a mean 46%, 61% and 32%, or with signs −43%, −61% and −12% (mark 20%). That misses. Scored again afterwards, with each polar cell's own permittivity: 5 values are off by a mean 36%, 42% and 32%, or with signs −33%, −41% and −12%.", "1/ε of rutile, titanates and BaZrO₃ under 50 K, in r²SCAN+rVV10, PBEsol and the LDA: 6 values are off by a mean 32%, 49% and 31%, or with signs −27%, −49% and −2.7% (mark 20%). That misses.", "1/ε between undoped oxides or their axes, in r²SCAN+rVV10, PBEsol and the LDA: 20 changes are off by 23%, 24% and 26% of their mean size (mark 50%); the sign is right in 20, 20 and 20 of 20 (mark 80%). That passes. Scored again afterwards, with each polar cell's own permittivity: 20 changes are off by 24%, 26% and 26% of their mean size; the sign is right in 20, 19 and 20 of 20.", "1/ε with doping or alloying, in rutile, perovskites and MgO, where Al in rutile has only a sign, in r²SCAN+rVV10, PBEsol and the LDA: 7 changes are off by 132%, 122% and 136% of their mean size (mark 50%); the sign is right in 8, 5 and 7 of 10 (mark 80%). That misses. Scored again afterwards, with each polar cell's own permittivity: 7 changes are off by 62%, 72% and 63% of their mean size; the sign is right in 8, 6 and 7 of 10.", "Whether a crystal, alloy or strained film is ferroelectric when cold, in r²SCAN+rVV10, PBEsol and the LDA: it's right in 17, 15 and 17 of 19 (mark 80%). That passes.", "SrTiO₃'s permittivity between ±1 MV/cm at room temperature, from a fit that is probably extrapolated, and which of two directions in rutile a field lowers more, in r²SCAN+rVV10, PBEsol and the LDA: 1 value is off by 39%, 54% and 17%, or with signs 39%, 54% and 17% (mark 30%); the sign is right in 1, 1 and 1 of 1 (mark 100%). That misses.", "Undoped oxides' soft modes at room temperature, in r²SCAN+rVV10, PBEsol and the LDA: 11 values are off by a mean 17%, 27% and 15%, or with signs −14%, −27% and −9% (mark 15%). That misses.", "Undoped oxides' lattice constants at room temperature, in r²SCAN+rVV10, PBEsol and the LDA: 12 values are off by a mean 0.2%, 0.3% and 1.2%, or with signs −0.2%, −0.3% and −1.2% (mark 0.5%). That passes.", "Undoped oxides' optical permittivity, which for the first method is PBEsol's on its structure, in r²SCAN+rVV10, PBEsol and the LDA: 7 values are off by a mean 15%, 16% and 15%, or with signs 15%, 16% and 15% (mark 10%). That misses.", "Undoped oxides' gaps, mostly optical ones, in HSE06, the dielectric-dependent hybrid, r²SCAN+rVV10, PBEsol and the LDA: 18 values are off by a mean 8%, 6%, 29%, 42% and 40%, or with signs −2.6%, 3.0%, −29%, −42% and −40% (mark 10%); 11 changes are off by 38%, 20%, 38%, 48% and 43% of their mean size (mark 50%); the sign is right in 10, 11, 10, 9 and 10 of 11 (mark 80%). That passes.", "Undoped SrTiO₃ is slightly ferroelectric here in r²SCAN+rVV10 and PBEsol, but not in the LDA, so a change that undoes this can raise its permittivity. The real crystal isn't polar even when cold, because of its ions' quantum motion, which is left out here.", "A ferroelectric cell's permittivity is that of one frozen domain. So a dopant or strain that makes it more polar can lower it here, and yet raise it at room temperature, by bringing the Curie point nearer. No such permittivity has a check against measurements.", "A finer k-mesh moved a soft mode's force constant by up to 0.1 eV/Å² in rutile, anatase and SrTiO₃, which is about 3% of a permittivity of 100, and 30% of one of 1,000. Equivalent axes can differ by as much. Four cases were repeated whole on finer meshes, which moved their gaps by under 1%.", "In the first 63 repeats in Quantum ESPRESSO, with other potentials, PBEsol's 1/ε differed by a median 3%. Soft crystals differed more: KTaO₃'s permittivity was about 330 here and 2,500 there, and BaO's 109 and 75.", "A doped cell is one arrangement, and not an average over them. So the arrangement, and the cell's shape, can decide the sign of a change, and of a trend with the share.", "The learned potential slightly favours polar forms. Of the first 135 cells that were searched again from another seed, two ended lower, by 1 and 4 meV per formula unit. "], "doubts": ["Some of these results are doubtful; see the notes after them."], "principal_static_permittivities": {"r²SCAN+rVV10": [189, 228, "over 340"], "LDA": [134, 146, 164]}, "optical_permittivity_along_a_b_c": {"LDA": [5.73, 5.7, 5.69]}, "soft_mode_along_a_b_c_per_cm": {"r²SCAN+rVV10": [16, 91, 70], "LDA": [92, 101, 101]}, "its_share_of_the_ions'_permittivity": {"r²SCAN+rVV10": [0.4, 0.63, 0.24], "LDA": [0.56, 0.25, 0.27]}, "gap_eV": {"r²SCAN+rVV10": 2.13, "LDA": 1.78, "HSE06": 3.25, "dielectric-dependent hybrid": 3.33}, "dielectric-dependent_hybrid's_share_of_exact_exchange": 0.176, "space_group": {"r²SCAN+rVV10": "P1, with a polar distortion", "PBEsol": "P1, with a polar distortion", "LDA": "Pm, with a polar distortion"}, "a_b_c_A": {"r²SCAN+rVV10": [3.906, 3.893, 3.902], "LDA": [3.874, 3.845, 3.854]}, "angles_deg": {"r²SCAN+rVV10": [90.0, 90.0, 90.0], "LDA": [90.0, 90.0, 90.0]}, "volume_per_formula_unit_A3": {"r²SCAN+rVV10": 59.34, "LDA": 57.41}, "polarisation_of_the_ions'_shifts_by_formal_charges_uC_per_cm2": {"r²SCAN+rVV10": 3.4, "LDA": 4.1}, "what_explains_them_in_r²SCAN+rVV10": {"by_element": {"Sr": {"shortest_bond_A": 2.625, "coordination": 11.2, "largest_shift_A": 0.09}, "Ti": {"shortest_bond_A": 1.745, "coordination": 5.8, "largest_shift_A": 0.16}, "Mg": {"shortest_bond_A": 1.93, "coordination": 5.0, "largest_shift_A": 0.06}, "O": {"largest_shift_A": 0.23}}, "framework's_bonds": {"ideal": 46, "lost": 0, "new": 0}, "cations_on_the_sites_beside_each_anion_vacancy": ["Mg Ti"], "valence_edge": {"elements'_shares": {"O": 0.97}}, "conduction_edge": {"elements'_shares": {"Ti": 0.96}}}, "changes": {"from": "perovskite SrTiO₃, stress-free", "the permittivity between fields of ±1 MV/cm along the most polarisable axis": {"r²SCAN+rVV10": -84.0, "LDA": -82.0, "methods_agree_on_the_sign": "yes"}, "the gap, in eV": {"r²SCAN+rVV10": -0.25, "LDA": -0.2, "HSE06": -0.24, "dielectric-dependent hybrid": -0.09, "methods_agree_on_the_sign": "yes"}}, "r²SCAN+rVV10_structure": {"cell_A": [[7.813, 0.0, 0.0], [0.0, 7.786, 0.001], [0.0, 0.001, 7.804]], "fractional_positions": {"Sr": "0.9941 0.9951 0.0044; 0.9944 0.9955 0.4923; 0.9975 0.5076 0.0013; 0.9990 0.5082 0.4975; 0.5057 0.9951 0.0044; 0.5054 0.9955 0.4922; 0.5024 0.5076 0.0013; 0.5010 0.5082 0.4973", "Ti": "0.2498 0.2437 0.2487; 0.2501 0.2701 0.7513; 0.2499 0.7511 0.2485; 0.7498 0.2535 0.2471; 0.7499 0.2433 0.7472; 0.7499 0.7496 0.2491; 0.7499 0.7513 0.7488", "Mg": "0.2500 0.7416 0.7505", "O": "0.2501 0.2209 0.9938; 0.0002 0.2515 0.2498; 0.2511 0.0034 0.2585; 0.2498 0.2389 0.5063; 0.0064 0.2300 0.7499; 0.2499 0.7750 0.0045; 0.9979 0.7487 0.2494; 0.2493 0.4975 0.2410; 0.2500 0.7582 0.4950; 0.9952 0.7665 0.7491; 0.2507 0.4940 0.7615; 0.7499 0.2654 0.0009; 0.5000 0.2533 0.2501; 0.7493 0.0006 0.2398; 0.7501 0.2389 0.5012; 0.4936 0.2288 0.7497; 0.7505 0.0035 0.7654; 0.7501 0.7358 0.0023; 0.5021 0.7470 0.2492; 0.7510 0.4999 0.2644; 0.7499 0.7605 0.4981; 0.5047 0.7675 0.7493; 0.7495 0.4975 0.7390"}}, "notes_on_the_results": {"doubts": ["In r²SCAN+rVV10 and PBEsol a vibration that carries a dipole is so soft that the static permittivity along a (the most polarisable axis in PBEsol) is uncertain by more than 20%.", "The functionals differ more than twofold on the static permittivity along a (the most polarisable axis in PBEsol).", "In r²SCAN+rVV10, PBEsol and the LDA the cell is polar, so its permittivity may be a frozen ferroelectric's, and far from that at room temperature.", "In r²SCAN+rVV10 a vibration is so flat that the space group, and the directions of any tilts or polarisation, aren't settled."]}, "run_times": ["a search with the learned potential PET-MAD (39 atoms): 302 s on 16 vCPUs (AMD EPYC).", "PBEsol relaxation in VASP, 2 runs (39 atoms): 514 to 966 s each on 32 vCPUs (AMD EPYC, Intel Xeon).", "PBEsol forces on displaced atoms in VASP, 13 runs (39 atoms): 1,076 to 2,235 s each on 32 vCPUs (AMD EPYC, Intel Xeon).", "r²SCAN+rVV10 relaxation in VASP, 2 runs (39 atoms): 1,268 to 1,426 s each on 32 vCPUs (AMD EPYC, Intel Xeon).", "PBEsol permittivity and Born charges by perturbation theory in VASP, 2 runs (39 atoms): 1,205 to 1,923 s each on 32 vCPUs (AMD EPYC).", "r²SCAN+rVV10 forces on displaced atoms in VASP, 8 runs (39 atoms): 912 to 1,272 s each on 32 vCPUs (AMD EPYC, Intel Xeon).", "r²SCAN+rVV10 relaxation under constant forces in VASP, 8 runs (39 atoms): 603 to 1,681 s each on 32 vCPUs (AMD EPYC, Intel Xeon).", "r²SCAN+rVV10 levels on a fine mesh in VASP (39 atoms): 542 s on 32 vCPUs (Intel Xeon).", "PBEsol relaxation under constant forces in VASP, 4 runs (39 atoms): 311 to 1,246 s each on 32 vCPUs (AMD EPYC, Intel Xeon).", "PBEsol levels on a fine mesh in VASP, 2 runs (39 atoms): 361 to 650 s each on 32 vCPUs (AMD EPYC, Intel Xeon).", "LDA relaxation in VASP (39 atoms): 714 s on 32 vCPUs (Intel Xeon).", "LDA forces on displaced atoms in VASP, 4 runs (39 atoms): 279 to 1,357 s each on 32 vCPUs (AMD EPYC).", "LDA permittivity and Born charges by perturbation theory in VASP (39 atoms): 1,083 s on 32 vCPUs (Intel Xeon).", "LDA relaxation under constant forces in VASP (39 atoms): 877 s on 32 vCPUs (AMD EPYC).", "LDA levels on a fine mesh in VASP (39 atoms): 571 s on 32 vCPUs (AMD EPYC).", "HSE06 single point in VASP (39 atoms): 989 s on 32 vCPUs (AMD EPYC).", "dielectric-dependent hybrid single point in VASP (39 atoms): 1,118 s on 32 vCPUs (AMD EPYC)."]}